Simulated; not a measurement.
{"formula": "AlN", "space_group": "P6_3mc", "property": "Seebeck coefficient against doping and temperature", "of": {"carriers": "holes"}, "method": {"name": "Boltzmann equation at a constant relaxation time, on HSE06's bands with spin–orbit coupling, as our own script fitted them to its levels and r²SCAN's", "program": "The DFT code and BoltzTraP2 26.3.1", "known_error": "In our only tests with gaps over 1 eV in r²SCAN, on three oxides and TiCoSb, whose gaps reach 2.2 eV, it fell short of all 14 measured coefficients, typically by a third. Our checks add no k-points between the lines that a note describes, so a value can occasionally be off by several times what they show, above all where many bands cross near an edge, as in a supercell."}, "notes": ["Each mass is that of one parabolic band with as many holes and the same conductivity or Seebeck coefficient.", "The values without an axis are for grains of all orientations side by side.", "While one sign of carrier conducts, the coefficient depends on how the relaxation time changes with energy, and not on its length. The second set of values has scattering in proportion to the density of states, which in doped crystals missed measurements by more, nearly always falling short, and sometimes had the wrong sign.", "Doping only moves the Fermi level in the static crystal's bands, which is crude at 10²¹ per cm³. Phonon drag and polarons are left out, and whether the crystal can be so doped or so heated isn't calculated.", "The remaining notes are on the crystal's structure and ground state.", "A crystal with this formula and space group has been made, but this one began from another, predicted structure, and needn't have the same arrangement of atoms.", "The gap in r²SCAN is typically 20 to 30% too narrow, by our tests."], "caution": "Some of these results are doubtful; see the notes after them.", "values": {"net_doping_per_cm3": [1e+18, 1e+19, 1e+20, 1e+21], "seebeck_coefficient_microvolt_per_K": {"300 K": [582, 386, 206, 107], "600 K": [733, 535, 343, 181], "900 K": [812, 614, 418, 235]}, "seebeck_coefficient_with_scattering_by_density_of_states_microvolt_per_K": {"300 K": [506, 310, 125, 25], "600 K": [624, 426, 233, 89], "900 K": [705, 507, 312, 145]}, "seebeck_coefficient_by_axis_microvolt_per_K": {"a": {"300 K": [642, 445, 266, 145], "600 K": [795, 597, 401, 218], "900 K": [855, 657, 459, 266]}, "c": {"300 K": [565, 368, 185, 78], "600 K": [694, 496, 303, 145], "900 K": [770, 571, 375, 196]}}, "conductivity_over_relaxation_time_1e18_per_ohm_m_s": {"300 K": [0.021, 0.21, 1.9, 13], "600 K": [0.015, 0.15, 1.4, 12], "900 K": [0.013, 0.13, 1.2, 12]}, "conductivity_over_relaxation_time_by_axis_1e18_per_ohm_m_s": {"a": {"300 K": [0.0071, 0.071, 0.72, 8.5], "600 K": [0.0085, 0.085, 0.86, 9.3], "900 K": [0.0094, 0.094, 0.94, 9.7]}, "c": {"300 K": [0.049, 0.48, 4.2, 22], "600 K": [0.027, 0.27, 2.6, 19], "900 K": [0.019, 0.19, 1.9, 16]}}, "fermi_level_below_the_valence_band_top_eV": {"300 K": [-0.11, -0.05, 0.02, 0.12], "600 K": [-0.3, -0.18, -0.06, 0.09], "900 K": [-0.52, -0.34, -0.16, 0.04]}, "conductivity_mass_in_electron_masses": {"300 K": [1.3, 1.4, 1.5, 2.2], "600 K": [1.9, 1.9, 2.0, 2.3], "900 K": [2.2, 2.2, 2.3, 2.4]}, "seebeck_mass_in_electron_masses": {"300 K": [2.0, 2.0, 2.2, 3.9], "600 K": [3.2, 3.2, 3.3, 4.1], "900 K": [3.9, 3.9, 4.0, 4.3]}, "highest_power_factor_over_relaxation_time_1e10_W_per_m_K2_s": {"300 K": 15, "600 K": 41, "900 K": 65}, "doping_at_that_power_factor_per_cm3": {"300 K": 1e+21, "600 K": 1e+21, "900 K": 1e+21}, "seebeck_coefficient_at_that_power_factor_microvolt_per_K": {"300 K": 107, "600 K": 181, "900 K": 235}, "gap_of_these_bands_eV": 5.3}, "structure": {"cell": {"a": 3.097, "c": 10.034}, "sites": [["Al", "2a", 0, 0, 0], ["Al", "2b", "1/3", "2/3", 0.2489], ["N", "2a", 0, 0, 0.3105], ["N", "2b", "1/3", "2/3", 0.0605]], "relaxed_in": "r²SCAN", "starting_structure": "a calculated one from the Open Quantum Materials Database"}, "ground_state": {"method": "r²SCAN", "program": "dft", "energy_above_hull_meV_per_atom": 13, "magnetic_order": "none"}, "notes_on_the_results": {"notes": ["The bands are r²SCAN's, corrected by a fit to HSE06's own levels at 62 k-points. Near the edges the fit misses a point that is left out of it by about 1 meV, on average.", "The bands have a gap of 5.30 eV, against a gap of 4.67 eV in r²SCAN with spin–orbit coupling.", "Within 0.3 eV of their top, the valence bands have maxima at Γ (one valley), at Γ (one valley, shared by 2 bands, 0.10 eV lower) and at A (one valley, shared by 2 bands, 0.20 eV lower). Valleys with a barrier of under 15 meV between them count as one. Where two bands cross, the interpolation can make the crossing look like a valley.", "The sums count the calculated bands' states within 1.2 eV of the band edges, with BoltzTraP2's limit on the Fermi function's argument (fd._FD_XMAX) set to 60. For the second set, our script finds the mean squared velocity at each energy in bins of 0.005 meV, on up to eight randomly shifted k-meshes.", "BoltzTraP2 interpolated the bands from 348 k-points that symmetry leaves distinct, and misses further points near the edges by about 2 meV. The crystal's lattice planes lie up to 10.0 Å apart, so each k-point near a band edge was put on a line of 16 across the zone, at right angles to those planes. As a check, the sums were repeated with lines of half as many, and with a Fourier series that is smoother from one line to the next, each time with other random shifts. That changes the given tables of Seebeck coefficients and conductivities by 3% or less, with a coefficient's size taken as at least 86 μV/K and at most 500.", "The highest power factor is sought among the dopings of 10¹⁷ to 10²¹ per cm³ that give the coefficient the carriers' own sign, and leave the Fermi level within 0.5 eV of the gap. At 300, 600 and 900 K it is still rising at one of those limits.", "The remaining notes are on the crystal's structure and ground state.", "The crystal lies 13 meV per atom above another structure of this formula, a measured one (COD 9008860) in space group P6_3mc too but with its atoms arranged differently."]}, "run_times": {"this_property": ["r²SCAN+SOC single point with band energies, 3 runs (8 atoms, 192 k-points): from 8 s (bands at 57 k-points) to 26 s (bands at 228 k-points) on 16 vCPUs, summing to 43 s.", "r²SCAN+SOC single point with band energies, 2 runs (8 atoms, 192 k-points): 13 s (bands at 18 k-points) and 16 s (bands at 14 k-points) on 4 vCPUs (Intel Xeon).", "Gaussian-process model of a hybrid's correction to the bands, 3 runs: 2 s each on 4 vCPUs (AMD EPYC), summing to 6 s.", "HSE06+SOC single point with band energies, 2 runs (8 atoms, 72 k-points, light settings): 33 s (bands at 20 k-points) and 39 s (bands at 28 k-points) on 16 vCPUs (AMD EPYC).", "BoltzTraP2, band interpolation and Boltzmann transport, 3 runs (8 atoms, 22 bands): from 39 s to 51 s (both of those: 348 irreducible k-points) on 4 vCPUs (AMD EPYC), summing to 2.2 min.", "BoltzTraP2, band interpolation and search for valleys (8 atoms, 22 bands, 126 irreducible k-points): 6 s on 4 vCPUs (AMD EPYC).", "Together these used 42 vCPU-minutes."]}}